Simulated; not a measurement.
{"formula": "V2O5", "space_group": "C2/m", "property": "quasiparticle band gap", "method": {"name": "G₀W₀ from r²SCAN with the DFT code's correction for the incomplete basis, without phonons or spin–orbit coupling", "program": "The DFT code, with the basis correction from", "known_error": "In our tests on 28 compounds of Ti, V or Cr, G₀W₀ from r²SCAN with the basis correction and the self-energy's diagonal alone missed 9 measured band gaps by 0.3 eV on average (by 6% in the median) and by 0.9 at worst, and was too wide in 7 and too narrow in 2. It lay from 0.27 eV below to 2.61 eV above the 19 measured optical gaps, which excitons can lower, and differed from them by 32% in the median. Spin–orbit coupling was included in 24 of those tests."}, "notes": ["Excitons absorb light below this gap: by some tens of meV in a covalent semiconductor, by up to several tenths of an eV in an oxide, and by 1 to 4 eV where molecular ions or separate groups, such as NO₂⁻ or VO₄³⁻, hold them.", "Coordinates of k are in the reciprocal axes of the conventional cell."], "caution": "The crystal's structure or ground state is in some doubt; see the notes after the results.", "structure": {"cell": {"a": 11.46, "b": 3.545, "c": 4.395, "beta": 90.1}, "sites": [["V", "4i", 0.1483, 0, 0.1108], ["O", "2a", 0, 0, 0], ["O", "4i", 0.1456, 0, 0.4688], ["O", "4i", 0.3186, 0, -0.0035]], "relaxed_in": "r²SCAN", "starting_structure": "a calculated one from the Open Quantum Materials Database"}, "values": {"band_gap_eV": 3.15, "gap_type": "indirect", "valence_top_at": "zone-boundary point k = (1, 0, −0.5)", "conduction_bottom_at": "zone-boundary point k = (1, 0, 0)", "least_direct_gap_eV": 3.24, "least_direct_gap_at": "zone-boundary point k = (1, 0, −0.5)", "numerical_error_eV": 0.25, "quasiparticle_weight_at_valence_top": 0.71, "quasiparticle_weight_at_conduction_bottom": 0.71, "gap_between_the_same_states_in_r²SCAN_eV": 2.04, "gap_between_the_same_states_with_bare_exchange_eV": null}, "measured": ["Measured on V2O5 (Pmmn): band gap 2.34 eV.", "Measured on V2O5 (Pmmn): band gap 2.23 eV.", "Measured on V2O5 (orthorhombic Pmmn): optical gap 2.11 eV (powder, 300 K, UV-vis diffuse reflectance).", "Measured on V2O5 (Pmmn): smallest direct gap 2.3 eV (powder, diffuse reflectance)."], "ground_state": {"method": "r²SCAN", "program": "dft", "energy_above_hull_meV_per_atom": 13, "band_gap_eV": 2.04, "magnetic_order": "none"}, "notes_on_the_results": {"notes": ["On 72 k-points, with the screening and the empty bands cut off at 100 eV, G₀W₀'s gap is an unconverged 3.43 eV between the final edge states. Extrapolating the mesh, from 48 and 72 points, changes that by −0.04 eV. The DFT code's own correction for the incomplete basis, taken from two further runs on that finer mesh, one without it and one with it and with the program's own choice of bands and screening cutoff, changes it by −0.25 eV. An edge lies between the mesh's points, where the correction is interpolated. The numerical error is about ±0.25 eV, mostly from the basis. The basis's share of that error isn't measured for this crystal, but is taken as 40% of the correction, and at least 0.25 eV.", "An edge lies at a k-point that only the coarser mesh has, so the gap with bare exchange isn't given.", "The compact d levels of V converge very slowly with the basis in GW, so where they form a band edge, the gap rests on the DFT code's correction for that basis, and may be off by a few tenths of an eV. Its accuracy isn't established for V, where the error may be larger.", "As is usual, this G₀W₀ takes only the self-energy's diagonal, and linearises the quasiparticle equation. The weights Z are from the runs without the basis correction.", "The DFT code gives the quasiparticle levels and their correction for the basis, and our own scripts extrapolate them in k-points and interpolate them onto a denser mesh of k-points.", "The remaining notes are on the crystal's structure and ground state.", "The crystal lies 13 meV per atom above another structure of this formula, one from our own calculations in space group P4/n."]}, "run_times": {"this_property": ["G₀W₀@r²SCAN quasiparticle energies with their ground state, 2 runs (7 atoms, 231 bands, 100 eV screening cutoff): 19 s (72 k-points) and 27 s (48 k-points) on 4 vCPUs (AMD EPYC).", "r²SCAN single point with band energies (7 atoms, 120 k-points, bands at 30 k-points): 3 s on 4 vCPUs (AMD EPYC).", "G₀W₀@r²SCAN quasiparticle energies without the basis correction, with their ground state (7 atoms, 72 k-points, 231 bands, 100 eV screening cutoff): 2.4 min on 4 vCPUs (Intel Xeon).", "G₀W₀@r²SCAN quasiparticle energies with the basis correction, with their ground state (7 atoms, 72 k-points, 175 bands, 101 eV screening cutoff): 2.5 min on 4 vCPUs (Intel Xeon).", "Together these used 23 vCPU-minutes."]}}